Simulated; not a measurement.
{"formula": "InS", "space_group": "P6_3/mmc", "property": "spin–orbit splittings at the band edges", "method": {"name": "r²SCAN with spin–orbit coupling", "program": "dft", "known_error": "In our tests on 11 semiconductors with no atom heavier than tellurium, r²SCAN's split-off energies were typically 5% under the measured ones (in Carrier and Wei, arXiv:cond-mat/0403409), while its gaps are usually too narrow, and its spin splittings have had only one test against measurement (Sakano et al., arXiv:1205.3005)."}, "notes": ["The bands, and so the gap, were made self-consistent with spin–orbit coupling, with no atom moved.", "The crystal has an inversion, which with time reversal keeps every level twofold, so no band's spins are split.", "The remaining notes are on the crystal's structure and ground state.", "The gap in r²SCAN+rVV10 is typically 20 to 30% too narrow, by our tests."], "structure": {"cell": {"a": 3.869, "c": 16.309}, "sites": [["In", "4f", "1/3", "2/3", 0.1645], ["S", "4f", "1/3", "2/3", 0.5928]], "relaxed_in": "r²SCAN+rVV10", "starting_structure": "a guess, made by putting other elements into another crystal's structure, and relaxing or resizing it with learned potentials"}, "values": {"r²SCAN_gap_without_the_coupling_eV": 1.28, "r²SCAN_gap_with_the_coupling_eV": 1.28, "valence_top_at": "Γ", "conduction_bottom_at": "Γ", "valence_spin_splitting_meV": 0, "valence_spin_splitting_coefficient_α_eV_Å": 0, "conduction_spin_splitting_meV": 0, "conduction_spin_splitting_coefficient_α_eV_Å": 0}, "measured": ["Measured on InS (Pnnm): band gap 1.9 eV (single crystal, 300 K, optical measurements).", "Measured on InS (orthorhombic, Pnnm): band gap 1.9 eV."], "ground_state": {"method": "r²SCAN+rVV10", "program": "dft", "energy_above_hull_meV_per_atom": 13, "magnetic_order": "none"}, "notes_on_the_results": {"notes": ["Without the coupling, neither edge is a threefold level that lies clear of the other bands, so no split-off energy is given.", "The remaining notes are on the crystal's structure and ground state.", "The crystal lies 13 meV per atom above another structure of this formula, a measured one (COD 1540925) in space group Pnnm."]}, "run_times": {"this_property": ["r²SCAN single point, 2 runs (8 atoms): 7 s (72 k-points) and 11 s (300 k-points) on 4 vCPUs (AMD EPYC).", "r²SCAN single point with band energies, 2 runs (8 atoms, 72 k-points): 6 s (bands at 3 k-points) and 12 s (bands at 56 k-points) on 4 vCPUs (AMD EPYC).", "r²SCAN+SOC single point with band energies (8 atoms, 72 k-points, with a search for the band edges over many further k-points): 7 s on 16 vCPUs (AMD EPYC).", "Together these used 4.3 vCPU-minutes."]}}